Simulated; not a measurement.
{"formula": "Tl5NpO6", "space_group": "C2/m", "property": "effective masses", "method": {"name": "r²SCAN without spin–orbit coupling or phonons, as the bare bands' conductivity masses, averaged over each edge's carriers at 300 K", "program": "The DFT code and BoltzTraP2 26.3.1"}, "notes": ["A carrier's mass is the harmonic mean over directions.", "The distance to the next band is the least at one k-point, among the states within 0.1 eV of the edge.", "A density-of-states mass gives the effective density of states at 300 K, and can lie under the conductivity mass where a band isn't parabolic.", "Values are capped at 50 mₑ. A heavier mass is only rough, and the interpolation's noise can make it far too light.", "In reality an actinide's 5f bands are much changed by spin–orbit coupling and by correlation, which are left out, so the figures for any edge that is made of them are only a rough guide.", "Coordinates of k are in the reciprocal axes of the conventional cell.", "The remaining notes are on the crystal's structure and ground state.", "Where empty 5f levels set the gap, that in r²SCAN can be far narrower than a hybrid functional's, and we haven't tested it against measurement.", "With spin–orbit coupling a gap in r²SCAN is usually too narrow, so it needn't be nearer the real one than the gap without."], "caution": "Some of these results are doubtful; see the notes after them.", "values": {"electron_mass_mₑ": "over 50", "electron_masses_by_direction_mₑ": {"at 13° from the normal to the ab plane": 46, "at 13° from a": "over 50", "along b": "over 50"}, "electron_density_of_states_mass_mₑ": 29, "effective_density_of_conduction_states_at_300_K_per_cm3": 3.9e+21, "conduction_bottom_at": "Γ", "distance_to_the_next_conduction_band_eV": 0.7, "hole_mass_mₑ": 1.3, "hole_masses_by_direction_mₑ": {"at 13° from the normal to the ab plane": 1.0, "along b": 1.2, "at 13° from a": 1.8}, "hole_density_of_states_mass_mₑ": 1.3, "effective_density_of_valence_states_at_300_K_per_cm3": 3.8e+19, "valence_top_at": "Γ", "distance_to_the_next_valence_band_eV": 0.45}, "structure": {"cell": {"a": 6.759, "b": 11.579, "c": 6.356, "beta": 108.58}, "sites": [["Tl", "2a", 0, 0, 0], ["Tl", "4g", 0, 0.3398, 0], ["Tl", "4h", 0, 0.1667, 0.5], ["Np", "2d", 0, 0.5, 0.5], ["O", "4i", 0.3304, 0, 0.732], ["O", "8j", 0.1859, 0.3796, 0.6788]], "relaxed_in": "r²SCAN", "starting_structure": "a calculated one from the Alexandria database"}, "ground_state": {"method": "r²SCAN", "program": "dft", "energy_above_hull_meV_per_atom": 60, "magnetic_order": "none"}, "notes_on_the_results": {"notes": ["Electrons, whose edge lies at Γ: 45.9 mₑ at 13° from the normal to the ab plane, 160 at 13° from a and 1200 along b, with a harmonic mean of 100. Their density-of-states mass, with all bands and valleys, is 28.8 mₑ. At the edge's own wavevector, the next band lies 0.88 eV higher. Among the states within 0.1 eV of the edge, that vertical distance falls to about 0.70 eV.", "With spin–orbit coupling the conduction bottom is at the zone-boundary point k = (0, 1, 0), so the electrons' masses may differ from these.", "The gap of these bands, 0.98 eV, is well under HSE06's with spin–orbit coupling, 1.92, so their edges may be other states than the real ones, or have other shapes."], "on_the_method": {"known_error": "We have no test on bands as narrow as its electrons', whose masses depend strongly on the functional, and whose real carriers often hop as small polarons."}}, "run_times": {"this_property": ["r²SCAN single point with band energies, 5 runs (12 atoms, 96 k-points): from 5 s (bands at 76 k-points) to 30 s (bands at 320 k-points) on 16 vCPUs, summing to 81 s.", "r²SCAN single point with band energies (12 atoms, 96 k-points, bands at 1 k-point): 11 s on 4 vCPUs (AMD EPYC).", "BoltzTraP2, band interpolation and Boltzmann transport (12 atoms, 3 bands, 277 irreducible k-points): 6 s on 4 vCPUs (Intel Xeon).", "Together these used 23 vCPU-minutes."]}}